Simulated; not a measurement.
{"material": "monolayer BiOI on ZrC(100)", "family": "contacts to monolayer semiconductors", "design": {"channel": "BiOI", "contact": "ZrC", "face": null}, "system": "monolayer BiOI on ZrC(100)", "channel": "BiOI", "contact": "ZrC", "contact_structure": "rock salt", "contact_face": "(100)", "method": "One unstrained sheet on a slab of the contact, relaxed in r²SCAN+rVV10 by our DFT code, with 0.1 eV of Gaussian smearing, from a structure that the learned potential PET-MAD had chosen and relaxed. The Fermi level and the electrostatic potential are from r²SCAN+rVV10 single points in our DFT code. The work of separation is from r²SCAN+rVV10 single points on the whole and its two parts, in our DFT code. The free sheet's HSE06 band edges, from our DFT code, with spin–orbit shifts from HSE06 runs with and without the coupling in our DFT code, are placed by the electrostatic potential at the sheet's innermost atoms. The values are the cells' weighted mean. The check against measurements used spin–orbit shifts from r²SCAN+rVV10 in VASP, and wasn't repeated with the shifts that are used here.", "check_against_measurements": {"summary": "Against published spectra of 18 monolayers on clean conductors (such as those of Bruix et al.), hole barriers were 0.20 eV off (root mean square, and 0.64 at worst), and the change from one channel to another 0.13 eV off, while three monolayer transistors' electron barriers (Xing et al. and Liu et al.) were 0.16 to 0.63 eV under the calculated ones. The change from one contact to another is much less sure: in those spectra it was 0.23 eV off, no better than predicting no change (0.20), and in devices, mostly of thicker flakes that were calculated as one sheet, it was 0.34 eV off against 0.42, a gain that rests on one laboratory's series, with only 5 of 14 large calculated changes measured at half their size or more. One more measured contact gave no result, as its relaxation didn't settle. A later comparison, with one spectrum each of MoSSe, WSSe, PtTe₂, phosphorene, arsenene and PbI₂ (such as that of Sakano et al.), was worse: their hole barriers were 0.38 eV off (0.73 for phosphorene), and a change of channel 0.41 eV, against 0.73 for predicting none. Beyond those, only the dichalcogenides of Mo and W, PtSe₂, InSe and GaSe were compared. The other properties, the metallic compounds and most of the other contacts weren't.", "properties": {"electron barrier": {"bar": "missed, with an error of 0.23 eV in a change of contact in spectra, against 0.20 for predicting no change, though it met the bar in devices and, over all the spectra, for a change of channel", "least_change_taken_as_resolved": "0.45 eV"}, "hole barrier": {"bar": "missed, with an error of 0.23 eV in a change of contact in spectra, against 0.20 for predicting no change, though it met the bar in devices and, over all the spectra, for a change of channel", "least_change_taken_as_resolved": "0.45 eV"}}, "failed": {"a barrier's change between two contacts, against spectra": "an error in a change of 0.23 eV, against a bar of 0.40 and 0.20 for predicting no change, though it beat that against devices"}}, "limits": "This is an ideal, clean and static contact to an undoped sheet, unlike a metal that is evaporated straight onto one. The free sheet's edges are moved rigidly, which leaves out the contact's screening of the gap and the mixing of their states. Barriers read from transistors can be far lower. Only pure Fe, Co and Ni have spin, and no charge density wave is looked for, though a contact's free top layer can relax into one. The sheet can shift one thin slab's work function by up to about 0.3 eV.", "caution": "Some of these results are doubtful; see the notes after them.", "definitions": "The electron barrier is the sheet's conduction edge less the Fermi level, and the hole barrier the Fermi level less its valence edge. The spacing is between the two facing planes of atoms. The work of separation parts the two without letting either relax.", "free_sheet": {"structure": "matlockite type", "lattice_A": [3.984, 3.984], "ionisation_energy_eV": 6.767, "electron_affinity_eV": 4.824}, "values": {"electron_barrier_eV": -0.542, "hole_barrier_eV": 2.485, "work_function_of_slab_underside_eV": 4.03, "vacuum_level_change_on_adding_sheet_eV": 0.288, "rigid_work_of_separation_J_per_m2": 0.384, "spacing_between_outer_planes_A": 3.382}, "cells": [{"contact_thickness": "4 planes", "contact_strains": [-0.0031, -0.0031], "area_A2": 142.88, "weight": 0.5, "values": {"electron_barrier_eV": -0.58, "hole_barrier_eV": 2.523, "work_function_of_slab_underside_eV": 3.948, "vacuum_level_change_on_adding_sheet_eV": 0.329, "rigid_work_of_separation_J_per_m2": 0.39, "spacing_between_outer_planes_A": 3.378}, "largest_force_eV_per_A": 0.016, "structure_from_learned_potential": {"cell_A": [[11.953, 0.0, 0.0], [0.0, 11.953, 0.0], [0.0, 0.0, 30.601]], "symbols": ["Bi", "I", "Bi", "O", "O", "I", "Bi", "I", "Bi", "O", "O", "I", "Bi", "I", "Bi", "O", "O", "I", "Bi", "I", "Bi", "O", "O", "I", "Bi", "I", "Bi", "O", "O", "I", "Bi", "I", "Bi", "O", "O", "I", "Bi", "I", "Bi", "O", "O", "I", "Bi", "I", "Bi", "O", "O", "I", "Bi", "I", "Bi", "O", "O", "I", "Zr", "Zr", "Zr", "Zr", "Zr", "Zr", "Zr", "Zr", "Zr", "Zr", "Zr", "Zr", "Zr", "C", "C", "C", "C", "C", "C", "C", "C", "C", "C", "C", "C", "C", "Zr", "Zr", "Zr", "Zr", "Zr", "Zr", "Zr", "Zr", "Zr", "Zr", "Zr", "Zr", "Zr", "C", "C", "C", "C", "C", "C", "C", "C", "C", "C", "C", "C", "C", "Zr", "Zr", "Zr", "Zr", "Zr", "Zr", "Zr", "Zr", "Zr", "Zr", "Zr", "Zr", "Zr", "C", "C", "C", "C", "C", "C", "C", "C", "C", "C", "C", "C", "C", "Zr", "Zr", "Zr", "Zr", "Zr", "Zr", "Zr", "Zr", "Zr", "Zr", "Zr", "Zr", "Zr", "C", "C", "C", "C", "C", "C", "C", "C", "C", "C", "C", "C", "C"], "positions_A": [[9.737, 10.913, 21.74], [11.741, 12.896, 23.597], [11.715, 12.905, 19.294], [9.76, 12.899, 20.496], [11.743, 10.902, 20.493], [9.812, 10.776, 17.416], [9.735, 14.897, 21.732], [11.726, 16.87, 23.595], [11.721, 16.896, 19.291], [9.731, 16.873, 20.486], [11.732, 14.885, 20.471], [9.746, 14.777, 17.301], [9.732, 18.879, 21.738], [11.729, 20.857, 23.6], [11.728, 20.877, 19.308], [9.738, 20.855, 20.512], [11.72, 18.852, 20.488], [9.577, 18.794, 17.365], [13.72, 10.916, 21.733], [15.714, 12.915, 23.596], [15.706, 12.9, 19.291], [13.733, 12.905, 20.475], [15.715, 10.933, 20.488], [13.815, 10.872, 17.3], [13.718, 14.898, 21.717], [15.697, 16.888, 23.594], [15.712, 16.89, 19.288], [13.71, 16.883, 20.466], [15.71, 14.908, 20.466], [13.745, 14.877, 17.304], [13.718, 18.881, 21.73], [15.704, 20.876, 23.601], [15.712, 20.876, 19.304], [13.719, 20.868, 20.503], [15.695, 18.882, 20.48], [13.592, 18.88, 17.306], [17.702, 10.918, 21.738], [19.704, 12.906, 23.6], [19.69, 12.901, 19.306], [17.708, 12.921, 20.49], [19.704, 10.919, 20.512], [17.834, 11.021, 17.378], [17.701, 14.9, 21.73], [19.686, 16.882, 23.601], [19.693, 16.888, 19.305], [17.68, 16.895, 20.484], [19.697, 14.899, 20.502], [17.754, 15.011, 17.308], [17.698, 18.883, 21.736], [19.692, 20.869, 23.601], [19.695, 20.872, 19.31], [17.689, 20.883, 20.509], [19.678, 18.871, 20.507], [17.598, 19.035, 17.348], [0.919, 7.349, 14.029], [2.76, 10.113, 14.018], [0.002, -0.002, 13.986], [1.842, 2.755, 14.038], [3.679, 5.51, 13.982], [5.514, 8.264, 14.018], [7.35, 11.033, 14.007], [4.597, 0.914, 13.985], [6.434, 3.677, 14.026], [8.284, 6.43, 14.012], [10.117, 9.198, 14.004], [9.199, 1.836, 14.02], [11.037, 4.592, 13.985], [7.819, 8.741, 14.023], [9.654, 11.513, 13.989], [6.906, 1.371, 14.011], [8.73, 4.154, 14.006], [10.597, 6.9, 13.991], [0.449, 9.65, 14.009], [2.308, 0.472, 13.998], [11.504, 2.294, 14.002], [1.379, 5.054, 14.001], [3.232, 7.825, 14.008], [5.042, 10.566, 13.991], [4.132, 3.222, 13.999], [5.988, 5.959, 13.994], [10.574, 6.896, 11.696], [0.46, 9.655, 11.696], [9.655, 11.494, 11.696], [11.494, 2.299, 11.696], [1.379, 5.057, 11.696], [3.218, 7.816, 11.696], [5.057, 10.574, 11.696], [2.299, 0.46, 11.696], [4.138, 3.218, 11.696], [5.977, 5.977, 11.696], [7.816, 8.735, 11.696], [6.896, 1.379, 11.696], [8.735, 4.138, 11.696], [5.517, 8.275, 11.724], [7.356, 11.034, 11.724], [4.598, 0.92, 11.724], [6.436, 3.678, 11.724], [8.275, 6.436, 11.724], [10.114, 9.195, 11.724], [11.953, 0.0, 11.724], [9.195, 1.839, 11.724], [11.034, 4.598, 11.724], [0.92, 7.356, 11.724], [2.758, 10.114, 11.724], [1.839, 2.758, 11.724], [3.678, 5.517, 11.724], [8.275, 6.436, 9.371], [10.114, 9.195, 9.371], [7.356, 11.034, 9.371], [9.195, 1.839, 9.371], [11.034, 4.598, 9.371], [0.92, 7.356, 9.371], [2.758, 10.114, 9.371], [0.0, 0.0, 9.371], [1.839, 2.758, 9.371], [3.678, 5.517, 9.371], [5.517, 8.275, 9.371], [4.598, 0.92, 9.371], [6.436, 3.678, 9.371], [3.218, 7.816, 9.33], [5.057, 10.574, 9.33], [2.299, 0.46, 9.33], [4.138, 3.218, 9.33], [5.977, 5.977, 9.33], [7.816, 8.735, 9.33], [9.655, 11.494, 9.33], [6.896, 1.379, 9.33], [8.735, 4.138, 9.33], [10.574, 6.896, 9.33], [0.46, 9.655, 9.33], [11.494, 2.299, 9.33], [1.379, 5.057, 9.33], [5.977, 5.977, 7.068], [7.816, 8.735, 7.068], [5.057, 10.574, 7.068], [6.896, 1.379, 7.068], [8.735, 4.138, 7.068], [10.574, 6.896, 7.068], [0.46, 9.655, 7.068], [9.655, 11.494, 7.068], [11.494, 2.299, 7.068], [1.379, 5.057, 7.068], [3.218, 7.816, 7.068], [2.299, 0.46, 7.068], [4.138, 3.218, 7.068], [0.92, 7.356, 7.0], [2.758, 10.114, 7.0], [0.0, 11.953, 7.0], [1.839, 2.758, 7.0], [3.678, 5.517, 7.0], [5.517, 8.275, 7.0], [7.356, 11.034, 7.0], [4.598, 0.92, 7.0], [6.436, 3.678, 7.0], [8.275, 6.436, 7.0], [10.114, 9.195, 7.0], [9.195, 1.839, 7.0], [11.034, 4.598, 7.0]]}, "structure_after_dft": {"cell_A": [[11.953, 0.0, 0.0], [0.0, 11.953, 0.0], [0.0, 0.0, 30.601]], "symbols": ["Bi", "I", "Bi", "O", "O", "I", "Bi", "I", "Bi", "O", "O", "I", "Bi", "I", "Bi", "O", "O", "I", "Bi", "I", "Bi", "O", "O", "I", "Bi", "I", "Bi", "O", "O", "I", "Bi", "I", "Bi", "O", "O", "I", "Bi", "I", "Bi", "O", "O", "I", "Bi", "I", "Bi", "O", "O", "I", "Bi", "I", "Bi", "O", "O", "I", "Zr", "Zr", "Zr", "Zr", "Zr", "Zr", "Zr", "Zr", "Zr", "Zr", "Zr", "Zr", "Zr", "C", "C", "C", "C", "C", "C", "C", "C", "C", "C", "C", "C", "C", "Zr", "Zr", "Zr", "Zr", "Zr", "Zr", "Zr", "Zr", "Zr", "Zr", "Zr", "Zr", "Zr", "C", "C", "C", "C", "C", "C", "C", "C", "C", "C", "C", "C", "C", "Zr", "Zr", "Zr", "Zr", "Zr", "Zr", "Zr", "Zr", "Zr", "Zr", "Zr", "Zr", "Zr", "C", "C", "C", "C", "C", "C", "C", "C", "C", "C", "C", "C", "C", "Zr", "Zr", "Zr", "Zr", "Zr", "Zr", "Zr", "Zr", "Zr", "Zr", "Zr", "Zr", "Zr", "C", "C", "C", "C", "C", "C", "C", "C", "C", "C", "C", "C", "C"], "positions_A": [[9.73, 10.908, 21.711], [11.74, 12.897, 23.546], [11.703, 12.913, 19.273], [9.751, 12.896, 20.484], [11.737, 10.902, 20.482], [9.773, 10.826, 17.432], [9.731, 14.894, 21.708], [11.722, 16.871, 23.545], [11.729, 16.904, 19.271], [9.729, 16.873, 20.475], [11.729, 14.885, 20.464], [9.735, 14.818, 17.365], [9.731, 18.878, 21.711], [11.726, 20.857, 23.549], [11.73, 20.885, 19.28], [9.734, 20.858, 20.497], [11.716, 18.856, 20.477], [9.628, 18.832, 17.403], [13.714, 10.91, 21.709], [15.713, 12.916, 23.545], [15.693, 12.886, 19.271], [13.729, 12.903, 20.466], [15.713, 10.925, 20.478], [13.772, 10.877, 17.367], [13.715, 14.894, 21.696], [15.695, 16.889, 23.544], [15.72, 16.877, 19.269], [13.709, 16.882, 20.455], [15.708, 14.906, 20.457], [13.731, 14.872, 17.341], [13.717, 18.877, 21.706], [15.701, 20.876, 23.549], [15.714, 20.861, 19.278], [13.714, 20.866, 20.49], [15.694, 18.878, 20.469], [13.627, 18.884, 17.352], [17.7, 10.908, 21.71], [19.701, 12.908, 23.549], [19.678, 12.897, 19.279], [17.703, 12.917, 20.478], [19.699, 10.917, 20.498], [17.783, 10.977, 17.41], [17.699, 14.892, 21.706], [19.683, 16.884, 23.549], [19.702, 16.881, 19.279], [17.682, 16.894, 20.471], [19.693, 14.898, 20.491], [17.744, 14.971, 17.355], [17.701, 18.877, 21.71], [19.688, 20.87, 23.551], [19.698, 20.866, 19.28], [17.688, 20.879, 20.495], [19.679, 18.872, 20.494], [17.637, 18.988, 17.383], [0.921, 7.352, 14.003], [2.758, 10.118, 13.994], [-0.001, 0.002, 13.975], [1.84, 2.76, 14.01], [3.679, 5.515, 13.971], [5.514, 8.27, 13.994], [7.352, 11.036, 13.988], [4.595, 0.917, 13.973], [6.432, 3.678, 14.001], [8.281, 6.434, 13.99], [10.116, 9.199, 13.985], [9.199, 1.84, 13.996], [11.035, 4.599, 13.973], [7.817, 8.738, 14.03], [9.653, 11.507, 14.001], [6.899, 1.37, 14.021], [8.732, 4.152, 14.016], [10.589, 6.896, 14.003], [0.448, 9.653, 14.02], [2.305, 0.466, 14.011], [11.495, 2.294, 14.014], [1.377, 5.057, 14.012], [3.23, 7.819, 14.017], [5.043, 10.568, 14.003], [4.132, 3.221, 14.01], [5.98, 5.962, 14.005], [10.574, 6.896, 11.694], [0.46, 9.655, 11.694], [9.655, 11.494, 11.694], [11.494, 2.299, 11.694], [1.379, 5.057, 11.694], [3.218, 7.816, 11.694], [5.057, 10.574, 11.694], [2.299, 0.46, 11.694], [4.138, 3.218, 11.694], [5.977, 5.977, 11.694], [7.816, 8.735, 11.694], [6.896, 1.379, 11.694], [8.735, 4.138, 11.694], [5.517, 8.275, 11.713], [7.356, 11.034, 11.713], [4.598, 0.92, 11.713], [6.436, 3.678, 11.713], [8.275, 6.436, 11.713], [10.114, 9.195, 11.713], [11.953, 0.0, 11.713], [9.195, 1.839, 11.713], [11.034, 4.598, 11.713], [0.92, 7.356, 11.713], [2.758, 10.114, 11.713], [1.839, 2.758, 11.713], [3.678, 5.517, 11.713], [8.275, 6.436, 9.365], [10.114, 9.195, 9.365], [7.356, 11.034, 9.365], [9.195, 1.839, 9.365], [11.034, 4.598, 9.365], [0.92, 7.356, 9.365], [2.758, 10.114, 9.365], [0.0, 0.0, 9.365], [1.839, 2.758, 9.365], [3.678, 5.517, 9.365], [5.517, 8.275, 9.365], [4.598, 0.92, 9.365], [6.436, 3.678, 9.365], [3.218, 7.816, 9.335], [5.057, 10.574, 9.335], [2.299, 0.46, 9.335], [4.138, 3.218, 9.335], [5.977, 5.977, 9.335], [7.816, 8.735, 9.335], [9.655, 11.494, 9.335], [6.896, 1.379, 9.335], [8.735, 4.138, 9.335], [10.574, 6.896, 9.335], [0.46, 9.655, 9.335], [11.494, 2.299, 9.335], [1.379, 5.057, 9.335], [5.977, 5.977, 7.077], [7.816, 8.735, 7.077], [5.057, 10.574, 7.077], [6.896, 1.379, 7.077], [8.735, 4.138, 7.077], [10.574, 6.896, 7.077], [0.46, 9.655, 7.077], [9.655, 11.494, 7.077], [11.494, 2.299, 7.077], [1.379, 5.057, 7.077], [3.218, 7.816, 7.077], [2.299, 0.46, 7.077], [4.138, 3.218, 7.077], [0.92, 7.356, 7.025], [2.758, 10.114, 7.025], [0.0, 11.953, 7.025], [1.839, 2.758, 7.025], [3.678, 5.517, 7.025], [5.517, 8.275, 7.025], [7.356, 11.034, 7.025], [4.598, 0.92, 7.025], [6.436, 3.678, 7.025], [8.275, 6.436, 7.025], [10.114, 9.195, 7.025], [9.195, 1.839, 7.025], [11.034, 4.598, 7.025]]}}, {"contact_thickness": "5 planes", "contact_strains": [-0.0031, -0.0031], "area_A2": 142.88, "weight": 0.5, "values": {"electron_barrier_eV": -0.504, "hole_barrier_eV": 2.447, "work_function_of_slab_underside_eV": 4.113, "vacuum_level_change_on_adding_sheet_eV": 0.246, "rigid_work_of_separation_J_per_m2": 0.379, "spacing_between_outer_planes_A": 3.387}, "largest_force_eV_per_A": 0.02, "structure_from_learned_potential": {"cell_A": [[11.953, 0.0, 0.0], [0.0, 11.953, 0.0], [0.0, 0.0, 32.974]], "symbols": ["Bi", "I", "Bi", "O", "O", "I", "Bi", "I", "Bi", "O", "O", "I", "Bi", "I", "Bi", "O", "O", "I", "Bi", "I", "Bi", "O", "O", "I", "Bi", "I", "Bi", "O", "O", "I", "Bi", "I", "Bi", "O", "O", "I", "Bi", "I", "Bi", "O", "O", "I", "Bi", "I", "Bi", "O", "O", "I", "Bi", "I", "Bi", "O", "O", "I", "Zr", "Zr", "Zr", "Zr", "Zr", "Zr", "Zr", "Zr", "Zr", "Zr", "Zr", "Zr", "Zr", "C", "C", "C", "C", "C", "C", "C", "C", "C", "C", "C", "C", "C", "Zr", "Zr", "Zr", "Zr", "Zr", "Zr", "Zr", "Zr", "Zr", "Zr", "Zr", "Zr", "Zr", "C", "C", "C", "C", "C", "C", "C", "C", "C", "C", "C", "C", "C", "Zr", "Zr", "Zr", "Zr", "Zr", "Zr", "Zr", "Zr", "Zr", "Zr", "Zr", "Zr", "Zr", "C", "C", "C", "C", "C", "C", "C", "C", "C", "C", "C", "C", "C", "Zr", "Zr", "Zr", "Zr", "Zr", "Zr", "Zr", "Zr", "Zr", "Zr", "Zr", "Zr", "Zr", "C", "C", "C", "C", "C", "C", "C", "C", "C", "C", "C", "C", "C", "Zr", "Zr", "Zr", "Zr", "Zr", "Zr", "Zr", "Zr", "Zr", "Zr", "Zr", "Zr", "Zr", "C", "C", "C", "C", "C", "C", "C", "C", "C", "C", "C", "C", "C"], "positions_A": [[7.261, 8.709, 24.114], [9.262, 10.688, 25.973], [9.252, 10.705, 21.678], [7.272, 10.692, 22.886], [9.251, 8.682, 22.87], [7.133, 8.639, 19.794], [7.267, 12.696, 24.111], [9.271, 14.677, 25.968], [9.247, 14.69, 21.664], [7.285, 14.681, 22.863], [9.275, 12.687, 22.862], [7.383, 12.572, 19.754], [7.264, 16.679, 24.107], [9.252, 18.651, 25.97], [9.252, 18.681, 21.667], [7.253, 18.654, 22.869], [9.257, 16.662, 22.848], [7.224, 16.591, 19.68], [11.246, 8.71, 24.106], [13.237, 10.708, 25.973], [13.238, 10.702, 21.676], [11.254, 10.698, 22.876], [13.226, 8.711, 22.857], [11.132, 8.686, 19.68], [11.25, 12.698, 24.102], [13.244, 14.696, 25.965], [13.238, 14.684, 21.656], [11.262, 14.685, 22.839], [13.249, 12.715, 22.853], [11.37, 12.631, 19.678], [11.247, 16.68, 24.089], [13.225, 18.668, 25.967], [13.244, 18.676, 21.661], [11.238, 18.663, 22.845], [13.236, 16.685, 22.834], [11.228, 16.644, 19.678], [15.227, 8.714, 24.111], [17.224, 10.702, 25.974], [17.222, 10.699, 21.68], [15.226, 10.718, 22.88], [17.206, 8.707, 22.884], [15.152, 8.863, 19.735], [15.233, 12.702, 24.107], [17.231, 14.69, 25.972], [17.223, 14.684, 21.675], [15.235, 14.7, 22.852], [17.236, 12.708, 22.879], [15.396, 12.798, 19.71], [15.229, 16.682, 24.101], [17.211, 18.665, 25.973], [17.225, 18.669, 21.68], [15.205, 18.677, 22.862], [17.22, 16.679, 22.874], [15.232, 16.803, 19.68], [0.919, 7.35, 16.353], [2.756, 10.103, 16.38], [0.003, -0.001, 16.395], [1.837, 2.754, 16.349], [3.675, 5.515, 16.398], [5.523, 8.27, 16.37], [7.359, 11.036, 16.375], [4.59, 0.92, 16.386], [6.439, 3.674, 16.383], [8.277, 6.431, 16.355], [10.116, 9.189, 16.387], [9.194, 1.836, 16.353], [11.034, 4.592, 16.406], [7.836, 8.74, 16.362], [9.649, 11.489, 16.386], [6.887, 1.399, 16.363], [8.749, 4.132, 16.372], [10.57, 6.892, 16.376], [0.478, 9.666, 16.378], [2.283, 0.454, 16.368], [11.498, 2.309, 16.371], [1.379, 5.062, 16.375], [3.222, 7.798, 16.365], [5.064, 10.577, 16.396], [4.148, 3.21, 16.381], [5.973, 5.992, 16.383], [10.574, 6.896, 14.063], [0.46, 9.655, 14.063], [9.655, 11.494, 14.063], [11.494, 2.299, 14.063], [1.379, 5.057, 14.063], [3.218, 7.816, 14.063], [5.057, 10.574, 14.063], [2.299, 0.46, 14.063], [4.138, 3.218, 14.063], [5.977, 5.977, 14.063], [7.816, 8.735, 14.063], [6.896, 1.379, 14.063], [8.735, 4.138, 14.063], [5.517, 8.275, 14.094], [7.356, 11.034, 14.094], [4.598, 0.92, 14.094], [6.436, 3.678, 14.094], [8.275, 6.436, 14.094], [10.114, 9.195, 14.094], [11.953, 0.0, 14.094], [9.195, 1.839, 14.094], [11.034, 4.598, 14.094], [0.92, 7.356, 14.094], [2.758, 10.114, 14.094], [1.839, 2.758, 14.094], [3.678, 5.517, 14.094], [8.275, 6.436, 11.715], [10.114, 9.195, 11.715], [7.356, 11.034, 11.715], [9.195, 1.839, 11.715], [11.034, 4.598, 11.715], [0.92, 7.356, 11.715], [2.758, 10.114, 11.715], [0.0, 0.0, 11.715], [1.839, 2.758, 11.715], [3.678, 5.517, 11.715], [5.517, 8.275, 11.715], [4.598, 0.92, 11.715], [6.436, 3.678, 11.715], [3.218, 7.816, 11.706], [5.057, 10.574, 11.706], [2.299, 0.46, 11.706], [4.138, 3.218, 11.706], [5.977, 5.977, 11.706], [7.816, 8.735, 11.706], [9.655, 11.494, 11.706], [6.896, 1.379, 11.706], [8.735, 4.138, 11.706], [10.574, 6.896, 11.706], [0.46, 9.655, 11.706], [11.494, 2.299, 11.706], [1.379, 5.057, 11.706], [5.977, 5.977, 9.378], [7.816, 8.735, 9.378], [5.057, 10.574, 9.378], [6.896, 1.379, 9.378], [8.735, 4.138, 9.378], [10.574, 6.896, 9.378], [0.46, 9.655, 9.378], [9.655, 11.494, 9.378], [11.494, 2.299, 9.378], [1.379, 5.057, 9.378], [3.218, 7.816, 9.378], [2.299, 0.46, 9.378], [4.138, 3.218, 9.378], [0.92, 7.356, 9.342], [2.758, 10.114, 9.342], [0.0, 11.953, 9.342], [1.839, 2.758, 9.342], [3.678, 5.517, 9.342], [5.517, 8.275, 9.342], [7.356, 11.034, 9.342], [4.598, 0.92, 9.342], [6.436, 3.678, 9.342], [8.275, 6.436, 9.342], [10.114, 9.195, 9.342], [9.195, 1.839, 9.342], [11.034, 4.598, 9.342], [3.678, 5.517, 7.077], [5.517, 8.275, 7.077], [2.758, 10.114, 7.077], [4.598, 0.92, 7.077], [6.436, 3.678, 7.077], [8.275, 6.436, 7.077], [10.114, 9.195, 7.077], [7.356, 11.034, 7.077], [9.195, 1.839, 7.077], [11.034, 4.598, 7.077], [0.92, 7.356, 7.077], [11.953, 11.953, 7.077], [1.839, 2.758, 7.077], [10.574, 6.896, 7.0], [0.46, 9.655, 7.0], [9.655, 11.494, 7.0], [11.494, 2.299, 7.0], [1.379, 5.057, 7.0], [3.218, 7.816, 7.0], [5.057, 10.574, 7.0], [2.299, 0.46, 7.0], [4.138, 3.218, 7.0], [5.977, 5.977, 7.0], [7.816, 8.735, 7.0], [6.896, 1.379, 7.0], [8.735, 4.138, 7.0]]}, "structure_after_dft": {"cell_A": [[11.953, 0.0, 0.0], [0.0, 11.953, 0.0], [0.0, 0.0, 32.974]], "symbols": ["Bi", "I", "Bi", "O", "O", "I", "Bi", "I", "Bi", "O", "O", "I", "Bi", "I", "Bi", "O", "O", "I", "Bi", "I", "Bi", "O", "O", "I", "Bi", "I", "Bi", "O", "O", "I", "Bi", "I", "Bi", "O", "O", "I", "Bi", "I", "Bi", "O", "O", "I", "Bi", "I", "Bi", "O", "O", "I", "Bi", "I", "Bi", "O", "O", "I", "Zr", "Zr", "Zr", "Zr", "Zr", "Zr", "Zr", "Zr", "Zr", "Zr", "Zr", "Zr", "Zr", "C", "C", "C", "C", "C", "C", "C", "C", "C", "C", "C", "C", "C", "Zr", "Zr", "Zr", "Zr", "Zr", "Zr", "Zr", "Zr", "Zr", "Zr", "Zr", "Zr", "Zr", "C", "C", "C", "C", "C", "C", "C", "C", "C", "C", "C", "C", "C", "Zr", "Zr", "Zr", "Zr", "Zr", "Zr", "Zr", "Zr", "Zr", "Zr", "Zr", "Zr", "Zr", "C", "C", "C", "C", "C", "C", "C", "C", "C", "C", "C", "C", "C", "Zr", "Zr", "Zr", "Zr", "Zr", "Zr", "Zr", "Zr", "Zr", "Zr", "Zr", "Zr", "Zr", "C", "C", "C", "C", "C", "C", "C", "C", "C", "C", "C", "C", "C", "Zr", "Zr", "Zr", "Zr", "Zr", "Zr", "Zr", "Zr", "Zr", "Zr", "Zr", "Zr", "Zr", "C", "C", "C", "C", "C", "C", "C", "C", "C", "C", "C", "C", "C"], "positions_A": [[7.261, 8.71, 24.085], [9.26, 10.692, 25.927], [9.249, 10.717, 21.651], [7.268, 10.695, 22.874], [9.249, 8.689, 22.862], [7.184, 8.674, 19.812], [7.26, 12.693, 24.084], [9.268, 14.68, 25.924], [9.237, 14.702, 21.644], [7.276, 14.681, 22.855], [9.268, 12.69, 22.856], [7.328, 12.62, 19.791], [7.262, 16.679, 24.084], [9.25, 18.654, 25.924], [9.267, 18.692, 21.645], [7.254, 18.658, 22.859], [9.255, 16.664, 22.846], [7.232, 16.629, 19.75], [11.247, 8.709, 24.084], [13.237, 10.71, 25.927], [13.232, 10.691, 21.651], [11.251, 10.699, 22.867], [13.226, 8.709, 22.851], [11.171, 8.697, 19.746], [11.243, 12.694, 24.081], [13.242, 14.697, 25.922], [13.227, 14.673, 21.642], [11.258, 14.684, 22.835], [13.246, 12.71, 22.847], [11.318, 12.643, 19.737], [11.246, 16.678, 24.072], [13.224, 18.67, 25.923], [13.256, 18.664, 21.643], [11.238, 18.663, 22.841], [13.234, 16.683, 22.832], [11.223, 16.655, 19.722], [15.231, 8.708, 24.085], [17.222, 10.707, 25.929], [17.217, 10.693, 21.65], [15.224, 10.713, 22.869], [17.21, 8.707, 22.872], [15.185, 8.809, 19.775], [15.229, 12.692, 24.084], [17.227, 14.694, 25.926], [17.212, 14.677, 21.65], [15.23, 14.699, 22.845], [17.23, 12.706, 22.87], [15.336, 12.755, 19.756], [15.23, 16.675, 24.08], [17.209, 18.67, 25.927], [17.239, 18.66, 21.651], [15.209, 18.676, 22.852], [17.218, 16.68, 22.866], [15.237, 16.762, 19.731], [0.921, 7.355, 16.339], [2.756, 10.109, 16.356], [0.0, 0.005, 16.366], [1.837, 2.757, 16.337], [3.674, 5.515, 16.368], [5.521, 8.274, 16.35], [7.358, 11.037, 16.353], [4.592, 0.922, 16.36], [6.44, 3.678, 16.357], [8.276, 6.438, 16.342], [10.116, 9.191, 16.36], [9.192, 1.841, 16.34], [11.035, 4.597, 16.375], [7.827, 8.736, 16.375], [9.646, 11.492, 16.398], [6.89, 1.393, 16.378], [8.74, 4.132, 16.387], [10.57, 6.897, 16.39], [0.473, 9.659, 16.391], [2.284, 0.457, 16.381], [11.496, 2.305, 16.386], [1.379, 5.06, 16.388], [3.217, 7.803, 16.379], [5.061, 10.574, 16.406], [4.14, 3.209, 16.392], [5.975, 5.988, 16.396], [10.574, 6.896, 14.059], [0.46, 9.655, 14.059], [9.655, 11.494, 14.059], [11.494, 2.299, 14.059], [1.379, 5.057, 14.059], [3.218, 7.816, 14.059], [5.057, 10.574, 14.059], [2.299, 0.46, 14.059], [4.138, 3.218, 14.059], [5.977, 5.977, 14.059], [7.816, 8.735, 14.059], [6.896, 1.379, 14.059], [8.735, 4.138, 14.059], [5.517, 8.275, 14.086], [7.356, 11.034, 14.086], [4.598, 0.92, 14.086], [6.436, 3.678, 14.086], [8.275, 6.436, 14.086], [10.114, 9.195, 14.086], [11.953, 0.0, 14.086], [9.195, 1.839, 14.086], [11.034, 4.598, 14.086], [0.92, 7.356, 14.086], [2.758, 10.114, 14.086], [1.839, 2.758, 14.086], [3.678, 5.517, 14.086], [8.275, 6.436, 11.718], [10.114, 9.195, 11.718], [7.356, 11.034, 11.718], [9.195, 1.839, 11.718], [11.034, 4.598, 11.718], [0.92, 7.356, 11.718], [2.758, 10.114, 11.718], [0.0, 0.0, 11.718], [1.839, 2.758, 11.718], [3.678, 5.517, 11.718], [5.517, 8.275, 11.718], [4.598, 0.92, 11.718], [6.436, 3.678, 11.718], [3.218, 7.816, 11.712], [5.057, 10.574, 11.712], [2.299, 0.46, 11.712], [4.138, 3.218, 11.712], [5.977, 5.977, 11.712], [7.816, 8.735, 11.712], [9.655, 11.494, 11.712], [6.896, 1.379, 11.712], [8.735, 4.138, 11.712], [10.574, 6.896, 11.712], [0.46, 9.655, 11.712], [11.494, 2.299, 11.712], [1.379, 5.057, 11.712], [5.977, 5.977, 9.377], [7.816, 8.735, 9.377], [5.057, 10.574, 9.377], [6.896, 1.379, 9.377], [8.735, 4.138, 9.377], [10.574, 6.896, 9.377], [0.46, 9.655, 9.377], [9.655, 11.494, 9.377], [11.494, 2.299, 9.377], [1.379, 5.057, 9.377], [3.218, 7.816, 9.377], [2.299, 0.46, 9.377], [4.138, 3.218, 9.377], [0.92, 7.356, 9.341], [2.758, 10.114, 9.341], [0.0, 11.953, 9.341], [1.839, 2.758, 9.341], [3.678, 5.517, 9.341], [5.517, 8.275, 9.341], [7.356, 11.034, 9.341], [4.598, 0.92, 9.341], [6.436, 3.678, 9.341], [8.275, 6.436, 9.341], [10.114, 9.195, 9.341], [9.195, 1.839, 9.341], [11.034, 4.598, 9.341], [3.678, 5.517, 7.087], [5.517, 8.275, 7.087], [2.758, 10.114, 7.087], [4.598, 0.92, 7.087], [6.436, 3.678, 7.087], [8.275, 6.436, 7.087], [10.114, 9.195, 7.087], [7.356, 11.034, 7.087], [9.195, 1.839, 7.087], [11.034, 4.598, 7.087], [0.92, 7.356, 7.087], [11.953, 11.953, 7.087], [1.839, 2.758, 7.087], [10.574, 6.896, 7.029], [0.46, 9.655, 7.029], [9.655, 11.494, 7.029], [11.494, 2.299, 7.029], [1.379, 5.057, 7.029], [3.218, 7.816, 7.029], [5.057, 10.574, 7.029], [2.299, 0.46, 7.029], [4.138, 3.218, 7.029], [5.977, 5.977, 7.029], [7.816, 8.735, 7.029], [6.896, 1.379, 7.029], [8.735, 4.138, 7.029]]}}], "notes_on_the_results": {"notes": ["in the slab's own method the sheet's conduction edge lies at −0.39 eV from the Fermi level, so with 0.1 eV of smearing electrons enter that band and hold the Fermi level there; the electron barrier uses HSE06's edge with its spin–orbit shift, which lies at −0.16 eV from that one", "a negative electron barrier means that there is none, and its size is overstated, by up to 0.16 eV, since in the slab's own method, which has no spin–orbit coupling, that band begins to fill so much later", "some of the sheet's atoms lie about a bond's length from the contact's, so mixed states may lie in its gap"]}, "run_times": ["starting structure from the learned potential PET-MAD, 2 runs (158 to 184 atoms): 60 to 67 s each on 16 vCPUs (AMD EPYC).", "r²SCAN+rVV10 relaxation in our DFT code, 2 runs (158 to 184 atoms): 378 to 1,101 s each on 60 vCPUs (AMD EPYC, Intel Xeon).", "r²SCAN+rVV10 single point in our DFT code, 2 runs (158 to 184 atoms): 254 to 592 s each on 60 vCPUs (AMD EPYC, Intel Xeon).", "r²SCAN+rVV10 single points on the whole and its two parts in our DFT code, 2 runs (158 to 184 atoms): 258 to 631 s each on 60 vCPUs (AMD EPYC, Intel Xeon).", "HSE06 run on the free sheet of BiOI for its spin–orbit shifts, without the coupling, started from r²SCAN, in our DFT code (6 atoms): 30 s on 16 vCPUs (Intel Xeon).", "HSE06 run on the free sheet of BiOI for its spin–orbit shifts, with the coupling, started from r²SCAN, in our DFT code (6 atoms): 369 s on 16 vCPUs (Intel Xeon)."]}